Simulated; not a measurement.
{"formula": "Ba6Ge2ON", "space_group": "Fm-3m", "property": "magnetic ground state among collinear orders", "method": {"name": "r²SCAN+rVV10", "program": "dft", "known_error": "On metals with no moment on V to Ni or in an f shell in our tests, it told rightly whether a magnet has a net moment or is an antiferromagnet in 4 of 7, gave moments to 7 of 18 that have no magnetic order, and made weak magnets' moments several times too large. Its competing phases and elements may have used any of our builds. Put on one zero, their energies agreed within 0.13 meV per atom in nine of ten, but about one magnetic run in fifty ended in another state."}, "values": {"magnetic_order": "none", "kind_of_order_is_decided_in_this_method": true, "net_moment_μB_per_formula_unit": 0.0}, "structure": {"cell": {"a": 10.767}, "sites": [["Ba", "24e", 0.2513, 0, 0], ["Ge", "8c", 0.25, 0.25, 0.25], ["O", "4a", 0, 0, 0], ["N", "4b", 0.5, 0.5, 0.5]], "relaxed_in": "r²SCAN+rVV10", "starting_structure": "a calculated one from the Alexandria database"}, "ground_state": {"method": "r²SCAN+rVV10", "program": "dft", "energy_above_hull_meV_per_atom": 50}, "notes_on_the_results": {"notes": ["No lower state came from starting with parallel or opposed spins. The first, coarse run had moments, which died in the relaxation."]}}